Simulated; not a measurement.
{"formula": "BaIn(BF4)F2", "space_group": "P1", "property": "Seebeck coefficient against doping and temperature", "of": {"carriers": "holes"}, "method": {"name": "Boltzmann equation at a constant relaxation time, on HSE06's bands with spin–orbit coupling, as our own script fitted them to its levels and r²SCAN's", "program": "The DFT code and BoltzTraP2 26.3.1", "known_error": "In our only tests with gaps over 1 eV in r²SCAN, on three oxides and TiCoSb, whose gaps reach 2.2 eV, it fell short of all 14 measured coefficients, typically by a third."}, "notes": ["BoltzTraP2 interpolated the bands from 351 k-points that symmetry leaves distinct, and misses further points near the edges by about 1 meV.", "Each mass is that of one parabolic band with as many holes and the same conductivity or Seebeck coefficient.", "While one sign of carrier conducts, the coefficient depends on how the relaxation time changes with energy, and not on its length. The second set of values has scattering in proportion to the density of states, which in doped crystals missed measurements by more, nearly always falling short, and sometimes had the wrong sign.", "Doping only moves the Fermi level in the static crystal's bands, which is crude at 10²¹ per cm³. Phonon drag and polarons are left out, and whether the crystal can be so doped or so heated isn't calculated.", "The remaining notes are on the crystal's structure and ground state.", "The gap of a halide in r²SCAN is typically 25 to 35% too narrow, by our tests."], "caution": "Some of these results are doubtful; see the notes after them.", "values": {"net_doping_per_cm3": [1e+18, 1e+19, 1e+20, 1e+21], "seebeck_coefficient_microvolt_per_K": {"300 K": [706, 508, 310, 120], "600 K": [771, 573, 375, 179], "900 K": [803, 605, 406, 208]}, "seebeck_coefficient_with_scattering_by_density_of_states_microvolt_per_K": {"300 K": [686, 488, 292, 106], "600 K": [756, 558, 360, 167], "900 K": [801, 602, 404, 210]}, "seebeck_coefficient_by_axis_microvolt_per_K": {"best conducting": {"300 K": [709, 511, 313, 124], "600 K": [776, 577, 379, 183], "900 K": [804, 606, 407, 207]}, "second": {"300 K": [703, 505, 307, 114], "600 K": [766, 568, 369, 174], "900 K": [803, 604, 406, 209]}, "third": {"300 K": [636, 438, 241, 63], "600 K": [712, 514, 317, 133], "900 K": [776, 578, 381, 198]}}, "conductivity_over_relaxation_time_1e18_per_ohm_m_s": {"300 K": [0.0062, 0.062, 0.62, 6.0], "600 K": [0.0059, 0.059, 0.59, 5.8], "900 K": [0.0056, 0.056, 0.56, 5.4]}, "conductivity_over_relaxation_time_by_axis_1e18_per_ohm_m_s": {"best conducting": {"300 K": [0.011, 0.11, 1.1, 11], "600 K": [0.011, 0.11, 1.1, 11], "900 K": [0.01, 0.1, 1.0, 10]}, "second": {"300 K": [0.0074, 0.074, 0.73, 7.0], "600 K": [0.0067, 0.067, 0.67, 6.4], "900 K": [0.0063, 0.063, 0.63, 6.1]}, "third": {"300 K": [0.00025, 0.0024, 0.023, 0.13], "600 K": [0.00014, 0.0014, 0.013, 0.1], "900 K": [0.0001, 0.001, 0.01, 0.089]}}, "fermi_level_below_the_valence_band_top_eV": {"300 K": [-0.15, -0.09, -0.03, 0.05], "600 K": [-0.35, -0.23, -0.11, 0.03], "900 K": [-0.57, -0.39, -0.21, -0.01]}, "conductivity_mass_in_electron_masses": {"300 K": [4.5, 4.5, 4.6, 4.7], "600 K": [4.8, 4.8, 4.8, 4.9], "900 K": [5.0, 5.1, 5.1, 5.2]}, "seebeck_mass_in_electron_masses": {"300 K": [5.2, 5.2, 5.1, 4.5], "600 K": [4.3, 4.3, 4.3, 4.0], "900 K": [3.7, 3.7, 3.6, 3.4]}, "highest_power_factor_over_relaxation_time_1e10_W_per_m_K2_s": {"300 K": 9.3, "600 K": 19, "900 K": 24}, "doping_at_that_power_factor_per_cm3": {"300 K": 6e+20, "600 K": 1e+21, "900 K": 1e+21}, "seebeck_coefficient_at_that_power_factor_microvolt_per_K": {"300 K": 165, "600 K": 179, "900 K": 208}, "gap_of_these_bands_eV": 4.5}, "structure": {"cell": {"a": 4.511, "b": 4.8, "c": 7.401, "alpha": 70.74, "beta": 73.52, "gamma": 90.17}, "sites": [["Ba", "1a", 0, 0, 0], ["In", "1a", 0.63, 0.7345, 0.6176], ["B", "1a", 0.2752, 0.3627, 0.2911], ["F", "1a", 0.1318, 0.5813, 0.8339], ["F", "1a", 0.2669, 0.202, 0.4864], ["F", "1a", 0.3943, 0.6591, 0.2364], ["F", "1a", 0.4608, 0.2396, 0.1544], ["F", "1a", 0.589, 1.0221, 0.8134], ["F", "1a", 0.9752, 0.361, 0.2693]], "relaxed_in": "r²SCAN", "starting_structure": "a calculated one from the Alexandria database"}, "ground_state": {"method": "r²SCAN", "program": "dft", "energy_above_hull_meV_per_atom": 52, "magnetic_order": "none"}, "notes_on_the_results": {"notes": ["The bands are r²SCAN's, corrected by a fit to HSE06's own levels at 63 k-points. Near the edges the fit misses a point that is left out of it by about 1 meV, on average.", "The bands have a gap of 4.50 eV, against a gap of 3.94 eV in r²SCAN with spin–orbit coupling.", "Within 0.3 eV of their top, the valence bands have maxima at the zone-boundary point k = (0.5, −0.5, 0) (one valley). Here k is in the reciprocal axes of the conventional cell. Valleys with a barrier of under 15 meV between them count as one.", "The values without an axis are for grains of all orientations side by side. In so low a symmetry the axes are the conductivity's principal ones, which are found anew at each doping and temperature. It can conduct under 5% as well along the third as it does at best, so the coefficient there is of little use.", "The highest power factor is sought among the dopings of 10¹⁷ to 10²¹ per cm³ that give the coefficient the carriers' own sign, and leave the Fermi level within 0.5 eV of the gap. At 600 and 900 K it is still rising at one of those limits.", "The remaining notes are on the crystal's structure and ground state.", "The crystal's relaxation moved far from the starting structure."]}, "run_times": {"this_property": ["r²SCAN+SOC single point with band energies, 5 runs (9 atoms, 72 k-points): from 11 s (bands at 7 k-points) to 33 s (bands at 161 k-points) on 16 vCPUs (AMD EPYC), summing to 1.7 min.", "Gaussian-process model of a hybrid's correction to the bands, 3 runs: 2 s each on 4 vCPUs (AMD EPYC), summing to 6 s.", "HSE06+SOC single point with band energies, 2 runs (9 atoms, 48 k-points, light settings): 55 s (bands at 21 k-points) and 55 s (bands at 16 k-points) on 16 vCPUs (AMD EPYC).", "BoltzTraP2, band interpolation and Boltzmann transport (9 atoms, 6 bands, 351 irreducible k-points): 11 s on 4 vCPUs (AMD EPYC).", "BoltzTraP2, band interpolation and search for valleys (9 atoms, 6 bands, 351 irreducible k-points): 7 s on 4 vCPUs (AMD EPYC).", "Together these used 58 vCPU-minutes."]}}